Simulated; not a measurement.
{"material": "amorphous SiO₂/largely crystalline HfO₂ with an oxide layer of 75% P and 25% Ta", "family": "dipole layers between amorphous silica and largely crystalline hafnia", "design": {"dopant": "Ta", "codopant": "P", "share": 75}, "added_cations_1e14_per_cm2": {"P": 5.44, "Ta": 1.81}, "method": "Learned potentials made this structure. NEP89 quenched the two films, and PET-MAD relaxed them, and then, with every mass set to 25 u, melted the middle of the stack at 5000 K, held it at 3200 K for 4.5 ps, cooled it to 1400 K in 9 ps and then to 100 K, and relaxed it. r²SCAN at 500 eV (PAW, Γ point, dipole correction) then relaxed it for up to 12 steps, towards 0.12 eV/Å. Atoms tagged 0 stayed where the potentials put them, and those tagged 2 moved as one body. The undoped stacks' and crystalline oxides' values were calculated beforehand in the DFT code, with the same PAW files. A threshold shift is the vacuum step of a blank, which is the same stack with a layer of HfO₂, less this stack's. In trials with P alone, no chain of bonds joined the silica to the hafnia in 3 of 16 cells. The shift of such a cell is that of two separate faces with the oxide between them, and not of a bonded gate stack.", "check_against_measurements": "This method missed its check: for six elements, differences between mean shifts were 0.32 V off, where 0.25 was allowed and predicting no change gives 0.44. That supports a large change's direction, and not its size. The other quantities are unchecked.", "limits": "There is no silicon channel, gate metal or fixed charge, and the layer was put at the interface by hand. The potentials have no explicit long-range electrostatics. PET-MAD's energies favour large dipoles more than r²SCAN's do, so it probably exaggerates differences between layers. The slab's free faces can set its gap. The melt's height is fixed by an assumed volume for each oxide, which the added thickness mostly repeats.", "note": "This is one small glass. Its step scatters from glass to glass by 0.6 to 1.2 V, depending on the layer, so only the mean of many is a prediction. A state's shares are as the DFT code divides it among the atoms, and another division would give other shares.", "zero_of_the_shifts": "The blank only adds HfO₂ to HfO₂, which should shift nothing, yet its vacuum step lies 0.26 ± 0.05 V from that of the stack with no layer, for an unknown cause. So the zero of these shifts is unsure by about that much, and those from the blank were mostly more negative than the measured ones.", "r2SCAN": {"vacuum_step_hafnia_less_silica_eV": 0.336, "slab_gap_eV": 3.146, "highest_filled_state_shares": {"O": 0.96, "Si": 0.0, "Hf": 0.04, "P": 0.0, "Ta": 0.0}, "lowest_empty_state_shares": {"O": 0.53, "Si": 0.42, "Hf": 0.0, "P": 0.0, "Ta": 0.05}, "threshold_shift_V": -1.98, "largest_force_left_eV_per_angstrom": 0.312, "dopants": {"P": {"effective_coordination_number": 3.92, "oxygen_bond_angstrom": 1.536, "share_of_its_oxygens_on_Si": 0.05, "share_of_its_oxygens_on_Hf": 0.68}, "Ta": {"effective_coordination_number": 4.83, "oxygen_bond_angstrom": 1.926, "share_of_its_oxygens_on_Si": 0.4, "share_of_its_oxygens_on_Hf": 0.0}}, "Si_O_Si_bridges": 45, "oxygens_on_one_Si": 5, "O_O_bonds": 0}, "structure_from_the_learned_potentials": {"cell_angstrom": [10.5, 10.5, 30.0], "elements": "O O O O O O Si Si Si O O O Si O Si Si Si Si O O O O O Si O O O Si O O Si O O O Si O O O Si O O Si O O O O O Si Si O Si O O O O O Si O O Si O Si O Si Si Si O O Si O O O O Hf Hf O Hf Hf O O Hf O O O Hf O O O O O O O Hf O Hf O O O O O Hf Hf O O O Hf Hf Hf O Hf O Hf O O O Hf O Hf O O O O O Hf O O O O O Hf O O Hf O Hf O O O Hf O O Hf Hf O O P O P O P P O O Ta O O O O O O P O P O Ta O O O O O O O", "tags": "1100110000001101000110000111010110110110110000010000101110000101010101111222211212222121212221212122212221121111211212122121111222121111111122121111111111111111111111111111", "positions_angstrom": [[0.847, 5.567, 12.115], [3.007, 5.676, 10.574], [2.245, 6.961, 5.839], [9.739, 0.756, 5.052], [0.96, 1.209, 10.98], [6.454, 10.287, 10.262], [4.377, 3.445, 6.62], [8.325, 4.834, 6.401], [2.793, 5.748, 6.767], [3.972, 4.904, 5.988], [1.731, 2.239, 8.69], [9.006, 8.667, 5.38], [5.691, 0.743, 13.612], [4.708, 10.014, 14.007], [6.05, 4.673, 8.628], [7.504, 0.528, 11.24], [5.438, 9.182, 6.456], [8.047, 7.608, 6.177], [8.058, 1.578, 6.823], [3.16, 2.751, 10.953], [2.897, 9.644, 12.071], [2.16, 9.079, 7.59], [0.265, 2.458, 6.629], [9.608, 6.411, 8.412], [4.755, 3.789, 8.18], [7.17, 4.051, 9.594], [3.892, 8.044, 10.092], [0.018, 10.403, 10.929], [3.973, 8.956, 5.781], [8.696, 4.409, 11.711], [6.451, 1.424, 6.701], [7.535, 2.123, 11.267], [3.348, 4.458, 12.821], [10.213, 9.863, 7.259], [10.184, 4.917, 11.116], [0.532, 3.685, 10.47], [1.187, 9.284, 5.182], [5.464, 5.99, 9.393], [4.253, 3.27, 12.116], [9.506, 5.06, 7.513], [9.699, 5.996, 9.975], [2.521, 5.742, 12.156], [5.422, 9.258, 8.1], [1.712, 4.614, 7.239], [3.032, 2.526, 6.506], [6.487, 8.022, 6.05], [5.645, 2.652, 5.989], [3.933, 6.5, 9.559], [9.346, 2.083, 5.963], [3.34, 6.514, 8.08], [2.411, 8.58, 6.054], [6.914, 4.845, 7.247], [6.884, 0.098, 12.67], [8.411, 7.38, 7.786], [0.736, 9.468, 9.762], [8.946, 0.113, 10.617], [1.66, 2.518, 10.303], [0.404, 7.352, 8.183], [8.251, 6.157, 5.464], [1.647, 2.975, 7.261], [6.047, 0.08, 5.897], [3.385, 9.422, 10.631], [5.942, 1.275, 8.234], [7.284, 3.7, 11.165], [10.173, 9.781, 5.638], [5.435, 0.019, 9.075], [8.738, 3.546, 5.479], [3.93, 0.136, 9.757], [0.667, 8.96, 8.203], [5.729, 3.951, 11.703], [7.066, 4.915, 15.872], [4.766, 1.95, 12.964], [3.03, 9.194, 18.409], [2.038, 4.454, 23.415], [9.035, 4.448, 23.422], [0.286, 0.312, 23.124], [0.292, 7.037, 24.517], [7.141, 7.814, 20.878], [5.619, 4.53, 21.362], [7.289, 5.563, 23.137], [9.135, 1.526, 18.622], [7.289, 0.314, 23.131], [5.541, 5.893, 24.948], [0.271, 3.034, 22.933], [3.788, 1.784, 24.516], [6.25, 8.77, 19.259], [2.036, 0.644, 24.934], [4.263, 0.284, 19.754], [5.535, 3.082, 24.901], [2.234, 9.64, 21.044], [2.046, 8.337, 24.88], [3.805, 8.286, 22.928], [0.282, 1.785, 24.516], [8.446, 6.516, 20.23], [3.796, 7.039, 24.516], [9.187, 4.15, 21.201], [9.042, 8.334, 24.894], [8.546, 1.846, 16.561], [2.042, 5.897, 24.94], [2.03, 3.084, 24.883], [5.542, 9.699, 23.412], [1.843, 0.384, 19.533], [9.038, 0.639, 24.941], [3.791, 0.314, 23.122], [5.546, 8.335, 24.891], [7.25, 3.407, 20.834], [6.734, 0.221, 20.201], [5.541, 4.448, 23.424], [5.022, 7.027, 20.737], [4.26, 2.166, 19.004], [7.493, 0.295, 18.364], [6.723, 8.936, 17.298], [5.533, 0.639, 24.939], [7.597, 10.058, 15.855], [2.055, 4.531, 21.255], [7.285, 1.785, 24.524], [5.588, 9.492, 21.426], [9.037, 9.698, 23.414], [1.783, 0.328, 14.132], [9.044, 5.892, 24.945], [3.796, 3.035, 22.935], [5.314, 2.551, 17.372], [3.793, 5.561, 23.132], [3.986, 8.812, 20.359], [7.464, 3.921, 18.86], [5.787, 2.102, 20.322], [6.723, 1.528, 14.725], [9.029, 3.082, 24.899], [7.284, 3.032, 22.938], [2.04, 9.703, 23.408], [8.224, 9.486, 20.959], [0.288, 5.56, 23.131], [3.901, 5.355, 20.713], [0.176, 1.266, 20.237], [0.538, 3.196, 20.718], [10.051, 3.389, 18.882], [2.443, 6.73, 17.135], [8.216, 1.67, 20.403], [5.834, 4.374, 17.492], [4.37, 4.35, 19.063], [0.286, 8.285, 22.931], [7.294, 7.039, 24.523], [9.053, 5.29, 18.83], [7.295, 8.283, 22.933], [1.254, 8.31, 14.192], [3.528, 10.056, 17.186], [8.814, 8.534, 17.96], [3.959, 6.748, 16.472], [10.362, 9.2, 16.087], [10.155, 9.049, 17.567], [7.749, 6.151, 16.48], [0.03, 10.43, 18.209], [0.695, 5.733, 18.745], [3.058, 8.789, 13.959], [0.744, 8.138, 18.301], [5.039, 10.159, 17.061], [10.432, 9.687, 12.363], [7.137, 6.212, 17.941], [4.906, 7.56, 17.303], [2.91, 0.941, 17.605], [8.017, 0.954, 15.435], [9.214, 0.745, 14.45], [1.655, 6.853, 18.484], [2.379, 2.31, 19.829], [0.259, 9.949, 14.212], [3.024, 7.156, 12.753], [2.888, 9.473, 15.952], [3.809, 7.294, 15.068], [7.417, 7.479, 15.834], [4.317, 5.282, 16.438], [2.651, 6.983, 19.646], [9.229, 5.859, 16.813]]}, "structure_after_r2SCAN": {"cell_angstrom": [10.5, 10.5, 30.0], "elements": "O O O O O O Si Si Si O O O Si O Si Si Si Si O O O O O Si O O O Si O O Si O O O Si O O O Si O O Si O O O O O Si Si O Si O O O O O Si O O Si O Si O Si Si Si O O Si O O O O Hf Hf O Hf Hf O O Hf O O O Hf O O O O O O O Hf O Hf O O O O O Hf Hf O O O Hf Hf Hf O Hf O Hf O O O Hf O Hf O O O O O Hf O O O O O Hf O O Hf O Hf O O O Hf O O Hf Hf O O P O P O P P O O Ta O O O O O O P O P O Ta O O O O O O O", "tags": "1100110000001101000110000111010110110110110000010000101110000101010101111222211212222121212221212122212221121111211212122121111222121111111122121111111111111111111111111111", "positions_angstrom": [[0.833, 5.505, 12.084], [3.0, 5.606, 10.537], [2.245, 6.961, 5.839], [9.739, 0.756, 5.052], [1.11, 1.136, 10.999], [6.782, 10.19, 10.081], [4.377, 3.445, 6.62], [8.325, 4.834, 6.401], [2.793, 5.748, 6.767], [3.972, 4.904, 5.988], [1.731, 2.239, 8.69], [9.006, 8.667, 5.38], [5.568, 0.599, 13.593], [4.667, 9.823, 14.025], [6.05, 4.673, 8.628], [7.535, 0.5, 11.265], [5.438, 9.182, 6.456], [8.047, 7.608, 6.177], [8.058, 1.578, 6.823], [3.197, 2.725, 10.891], [2.927, 9.535, 12.182], [2.16, 9.079, 7.59], [0.265, 2.458, 6.629], [9.608, 6.411, 8.412], [4.755, 3.789, 8.18], [7.127, 4.009, 9.61], [3.946, 8.006, 10.132], [0.103, 10.378, 10.997], [3.973, 8.956, 5.781], [8.667, 4.359, 11.694], [6.451, 1.424, 6.701], [7.405, 2.086, 11.297], [3.277, 4.334, 12.81], [10.213, 9.863, 7.259], [10.16, 4.85, 11.103], [0.508, 3.601, 10.486], [1.187, 9.284, 5.182], [5.469, 5.986, 9.393], [4.228, 3.183, 12.123], [9.506, 5.06, 7.513], [9.694, 5.941, 9.958], [2.501, 5.618, 12.119], [5.422, 9.258, 8.1], [1.712, 4.614, 7.239], [3.032, 2.526, 6.506], [6.487, 8.022, 6.05], [5.645, 2.652, 5.989], [3.931, 6.473, 9.564], [9.346, 2.083, 5.963], [3.34, 6.514, 8.08], [2.411, 8.58, 6.054], [6.914, 4.845, 7.247], [6.697, -0.007, 12.556], [8.411, 7.38, 7.786], [0.64, 9.456, 9.744], [9.058, 0.268, 10.823], [1.683, 2.478, 10.305], [0.404, 7.352, 8.183], [8.251, 6.157, 5.464], [1.647, 2.975, 7.261], [6.047, 0.08, 5.897], [3.561, 9.365, 10.8], [5.942, 1.275, 8.234], [7.234, 3.663, 11.186], [10.173, 9.781, 5.638], [5.579, -0.018, 9.102], [8.738, 3.546, 5.479], [4.196, 0.089, 10.0], [0.667, 8.96, 8.203], [5.686, 3.917, 11.747], [6.762, 4.55, 15.884], [4.675, 1.835, 12.954], [2.885, 8.817, 18.45], [1.74, 4.104, 23.423], [8.737, 4.098, 23.429], [-0.012, -0.037, 23.132], [-0.007, 6.688, 24.525], [6.867, 7.388, 20.937], [5.337, 4.157, 21.367], [6.991, 5.213, 23.144], [8.946, 1.206, 18.644], [6.991, -0.036, 23.138], [5.242, 5.544, 24.956], [-0.028, 2.685, 22.94], [3.489, 1.435, 24.524], [6.202, 8.391, 19.31], [1.738, 0.295, 24.942], [3.697, -0.01, 19.989], [5.236, 2.732, 24.909], [1.828, 9.213, 21.101], [1.748, 7.988, 24.888], [3.507, 7.937, 22.936], [-0.016, 1.436, 24.524], [8.206, 6.177, 20.247], [3.498, 6.69, 24.524], [8.883, 3.811, 21.214], [8.744, 7.985, 24.902], [8.348, 1.514, 16.582], [1.744, 5.548, 24.948], [1.731, 2.734, 24.89], [5.243, 9.35, 23.42], [1.587, 0.029, 19.584], [8.74, 0.29, 24.949], [3.492, -0.036, 23.13], [5.248, 7.986, 24.899], [6.972, 3.017, 20.852], [6.698, -0.202, 20.292], [5.242, 4.099, 23.432], [4.758, 6.694, 20.775], [3.984, 1.802, 19.106], [7.406, -0.101, 18.425], [6.582, 8.545, 17.36], [5.234, 0.29, 24.947], [7.332, 9.75, 15.882], [1.775, 4.205, 21.262], [6.987, 1.436, 24.531], [5.331, 9.19, 21.403], [8.739, 9.349, 23.422], [1.304, 0.629, 14.465], [8.746, 5.542, 24.953], [3.497, 2.685, 22.943], [5.073, 2.162, 17.462], [3.495, 5.212, 23.139], [3.64, 8.496, 20.533], [7.197, 3.58, 18.889], [5.57, 1.623, 20.336], [6.544, 1.292, 14.76], [8.73, 2.733, 24.907], [6.985, 2.683, 22.946], [1.741, 9.354, 23.416], [8.067, 9.079, 21.098], [-0.011, 5.21, 23.138], [3.632, 5.01, 20.744], [-0.081, 0.927, 20.252], [0.266, 2.858, 20.744], [9.797, 3.083, 18.909], [2.226, 6.397, 17.147], [8.034, 1.343, 20.439], [5.59, 3.966, 17.545], [4.118, 3.981, 19.106], [-0.013, 7.935, 22.939], [6.995, 6.69, 24.531], [8.792, 4.958, 18.839], [6.997, 7.934, 22.941], [1.35, 8.34, 14.158], [3.415, 9.726, 17.292], [8.676, 8.149, 17.881], [3.749, 6.372, 16.542], [10.239, 8.873, 16.037], [9.996, 8.732, 17.516], [7.483, 5.772, 16.468], [-0.172, 10.116, 18.16], [0.414, 5.446, 18.696], [3.144, 8.477, 14.038], [0.594, 7.861, 18.274], [4.928, 9.839, 17.282], [10.556, 9.605, 12.387], [6.902, 5.885, 17.942], [4.695, 7.208, 17.342], [2.739, 0.585, 17.67], [7.792, 0.632, 15.473], [8.914, 0.421, 14.418], [1.418, 6.53, 18.488], [2.066, 2.009, 19.816], [0.129, 9.894, 14.286], [3.075, 6.995, 12.718], [2.896, 9.233, 15.952], [3.636, 6.89, 15.113], [7.174, 7.103, 15.815], [4.068, 4.904, 16.512], [2.384, 6.622, 19.668], [8.953, 5.436, 16.781]]}, "run_times": ["melt and quench of 2 cells with the learned potential PET-MAD, 64 runs (172 atoms): 2,113 to 5,304 s each on 4 vCPUs (AMD EPYC, Intel Xeon).", "r²SCAN relaxation, 128 runs (172 atoms): 117 to 1,075 s each on 16 vCPUs (AMD EPYC, Intel Xeon).", "HSE06 single point, 4 runs (172 atoms): 440 to 732 s each on 16 vCPUs (AMD EPYC, Intel Xeon)."]}